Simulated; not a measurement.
{"formula": "NpCl4F", "space_group": "I4/m", "property": "band gap", "method": {"name": "HSE06, without phonons or spin–orbit coupling", "program": "dft", "known_error": "We have no test on such magnets, and in our tests on four magnetic dioxides of actinides HSE06 missed the measured gap by 0.3 eV on average."}, "notes": ["Whether the gap is direct is judged in the zone of the magnetic cell, which is twice as large as the crystal's primitive cell and folds its bands.", "Spin–orbit coupling, which is left out, splits a partly filled f shell, and may change this gap markedly.", "The remaining notes are on the crystal's structure and ground state.", "A partly filled 5f shell has several states in r²SCAN, and a calculation can end in one that is up to 0.1 eV per atom above the lowest, with another gap and another ranking of the magnetic orders.", "The ground state's moments on neptunium are the spins alone, without the orbital moments that spin–orbit coupling brings. The real moments on neptunium, and their order, may be quite different, or they may vanish.", "r²SCAN puts the filled 5f levels of neptunium too high and the empty ones too low, so the real gap may be much wider than r²SCAN's, as it was by 1.5 to 2 eV in our tests of three dioxides.", "r²SCAN+rVV10 can choose the wrong magnetic order, or give one to a crystal that really has none."], "caution": "The crystal's structure or ground state is in some doubt; see the notes after the results.", "values": {"band_gap_eV": 2.75, "gap_type": "indirect, but nearly direct", "least_direct_gap_eV": 2.77, "band_gap_with_spin_orbit_eV": null}, "structure": {"cell": {"a": 8.526, "c": 4.471}, "sites": [["Np", "2a", 0, 0, 0], ["Cl", "8h", 0.077, 0.2784, 0], ["F", "2b", 0, 0, 0.5]], "relaxed_in": "r²SCAN+rVV10", "starting_structure": "a calculated one from the Alexandria database"}, "ground_state": {"method": "r²SCAN+rVV10", "program": "dft", "energy_above_hull_meV_per_atom": 45, "band_gap_eV": 1.23, "band_gap_with_spin_orbit_eV": 1.2, "magnetic_order": "antiferromagnetic", "kind_of_order_is_decided_in_this_method": false}, "notes_on_the_results": {"notes": ["HSE06 with spin–orbit coupling isn't set up here for magnets. The change that the coupling makes in r²SCAN+rVV10 would leave a gap of 2.72 eV, but what it does to this partly filled shell there needn't hold in HSE06.", "The remaining notes are on the crystal's structure and ground state.", "The magnetic order is undecided, since the lowest states are too close to rank with confidence.", "The gap depends on the order: in r²SCAN+rVV10 and on the same k-points, another state, with a net moment of 2.0 μB per formula unit, has a gap that is 0.17 eV narrower.", "In its magnetic order, a distortion shifts atoms by up to 0.01 Å, which is averaged out in the structure that is given."]}, "run_times": {"this_property": ["HSE06 single point with band energies, 2 runs (12 atoms, 36 k-points, bands at 7 k-points, spin-polarised): 9.0 to 9.5 min each on 16 vCPUs (Intel Xeon).", "PBEsol+U single point, with its SCF unconverged (12 atoms, 12 k-points, spin-polarised): 47 s on 4 vCPUs (Intel Xeon).", "PBEsol+U single point, 2 runs (12 atoms, 12 k-points, spin-polarised): 5 to 67 s each on 4 vCPUs.", "PBEsol+U search for the lowest filling of the orbitals (12 atoms, 12 k-points, spin-polarised, light settings): 82 s on 4 vCPUs (AMD EPYC).", "Together these used 5.1 vCPU-hours."]}}